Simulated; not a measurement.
{"material": "amorphous Si₇₈Al₂₂ oxynitride with 49% N", "family": "silicate glasses and oxynitrides", "design": {"base": "Si", "second": "Al", "second_percent": 22, "third": null, "third_percent": 0, "fourth": null, "fourth_percent": 0, "nitrogen": 49}, "nominal_atomic_percent": {"Al": 8.74, "N": 29.54, "O": 30.75, "Si": 30.98}, "method": "One cell of this glass, which learned potentials quenched from the melt and DFT then relaxed. One cell's values scatter about the glass's. Springs kept the hot anions from pairing. So fast a quench leaves more disorder than a real glass has, and the composition may really crystallise or unmix. VASP then calculated the cells in r²SCAN+rVV10 at one k-point, without spin. A cell counts as relaxed if no force is over 0.15 eV/Å. A learned potential proposes how the ions follow a strain or a field, and directions in which it slides are pinned. That can leave one cell's modulus a fifth too high. The moduli are Voigt's averages, an upper bound. Neighbours are counted within 1.32 times the cation's usual distance to its three nearest anions, and their means are over the cations. The mean bond length averages each kind of bond's median. The formation energy is from the elements' crystals and molecules, whose runs had their own cutoff and k-meshes, with no correction. The electrons' responses are plain r²SCAN's. The spectrum is of independent electrons on a finer mesh, with the empty bands raised by HSE06's shift. Tauc's line is fitted where α is 30,000 to 200,000 per cm, and no gap is given where it ends well below the cells' lowest transitions. The index is at 633 nm, from ε∞ in a finite field, with that spectrum's dispersion.", "check_against_measurements": {"summary": "Against measurements on dense films and bulk glasses of oxides and oxynitrides, this method's mean error, and its root-mean-square error in a change, were: density 1% low and 5% (45 cases); Young's modulus 18% low and 21% (29 cases); index 1% high and 3% (34 cases); dielectric constant κ 3% low and 37% (76 cases); Tauc gap 13% low and 23% (31 cases, and 1 with no value). Over amorphous materials of all sorts, they were 1% high and 2% for 50 bond lengths, and 1% high and 13% for 53 coordination numbers. No formation energy or thermal conductivity was compared.", "properties": {"density": {"bar": "met", "least_change_taken_as_resolved": "12%"}, "Young's modulus": {"bar": "missed, with an error in a change of 21% (23% among films), against a bar of 11% and 64% for predicting no change", "least_change_taken_as_resolved": "26%"}, "refractive index": {"bar": "missed, with an error in a change of 4.1% among films, against a bar of 3.5% and 19% for predicting no change", "least_change_taken_as_resolved": "7%"}, "dielectric constant κ": {"bar": "missed, with an error in a change of 37% (45% among films), against a bar of 15% and 90% for predicting no change", "least_change_taken_as_resolved": "57%"}, "Tauc gap": {"bar": "missed, with an error in a change of 23%, against a bar of 9% and 39% for predicting no change", "least_change_taken_as_resolved": "26%"}, "mean bond length": {"bar": "missed, with an error in a change of 2.7% among films, against a bar of 2% and 22% for predicting no change", "least_change_taken_as_resolved": "4%"}, "mean coordination number": {"bar": "missed, with an error in a change of 13% (15% among films), against a bar of 10% and 69% for predicting no change", "least_change_taken_as_resolved": "17%"}}}, "atoms_in_the_cell": {"Al": 9, "N": 29, "O": 30, "Si": 30}, "density_g_per_cm3": 2.856, "youngs_modulus_gpa": 163.492, "mean_coordination": 4.0, "mean_bond_length_angstrom": 1.72, "formation_energy_ev_per_atom": -1.965, "static_dielectric_constant": 7.223, "refractive_index": 1.808, "tauc_gap_ev": 5.209, "bulk_modulus_gpa": 115.27, "shear_modulus_gpa": 64.692, "electronic_dielectric_constant": 3.198, "hse06_gap_between_levels_at_gamma_ev": 4.506, "failures": [], "structure_from_the_learned_potential": {"cubic_cell_side_angstrom": 10.464, "positions_angstrom": {"Al": [[2.675, 8.255, 5.947], [6.356, 3.556, 2.61], [8.243, 8.222, 5.452], [2.569, 7.01, 3.068], [3.326, 9.941, 3.519], [3.513, 4.656, 5.42], [7.308, 0.353, 7.099], [2.301, 5.182, 9.829], [8.712, 3.224, 0.363]], "N": [[1.75, 9.472, 7.04], [8.924, 7.292, 3.926], [2.608, 8.442, 4.128], [9.234, 1.705, 1.671], [6.14, 3.021, 4.536], [1.152, 6.056, 2.296], [9.095, 0.879, 7.067], [4.784, 2.48, 2.307], [9.835, 8.131, 8.506], [4.65, 0.415, 4.381], [3.497, 4.621, 0.803], [5.132, 5.435, 5.624], [0.924, 10.222, 0.883], [0.143, 5.404, 4.842], [9.081, 0.135, 9.798], [2.585, 2.005, 0.551], [7.159, 7.171, 6.445], [7.263, 4.431, 7.198], [0.867, 1.293, 8.628], [9.957, 5.369, 7.554], [3.324, 1.252, 8.366], [7.166, 7.103, 1.937], [8.993, 9.583, 2.16], [0.689, 6.084, 9.952], [1.011, 3.239, 3.348], [5.843, 8.216, 4.211], [9.346, 1.534, 4.14], [9.017, 2.913, 9.006], [8.137, 6.062, 9.315]], "O": [[9.765, 8.887, 5.929], [3.457, 10.068, 1.601], [3.27, 6.334, 9.016], [2.138, 4.721, 6.468], [7.364, 9.417, 8.056], [9.049, 4.224, 3.188], [6.028, 1.366, 7.746], [5.69, 6.571, 8.275], [4.195, 7.051, 2.155], [7.237, 3.586, 1.138], [3.357, 2.801, 4.745], [7.192, 9.924, 5.54], [7.62, 8.406, 10.285], [1.244, 7.158, 6.633], [7.604, 5.2, 4.755], [10.032, 4.241, 0.968], [2.033, 3.717, 8.998], [9.372, 6.962, 1.152], [2.745, 5.406, 4.005], [5.274, 0.343, 10.124], [4.863, 2.78, 9.887], [5.644, 9.147, 1.749], [4.293, 7.903, 6.409], [6.955, 0.395, 3.233], [5.608, 6.29, 0.168], [4.348, 8.461, 9.957], [9.547, 3.249, 6.235], [5.569, 5.108, 2.641], [2.187, 0.899, 3.203], [1.08, 1.585, 5.625]], "Si": [[5.758, 7.758, 2.589], [9.857, 6.425, 8.915], [8.529, 0.583, 2.946], [9.603, 1.339, 8.647], [9.814, 1.708, 5.786], [4.684, 5.579, 1.428], [1.194, 4.947, 3.574], [2.148, 2.198, 9.348], [4.639, 6.983, 9.363], [8.494, 9.126, 9.114], [7.43, 6.854, 0.252], [4.811, 2.109, 3.974], [0.097, 5.781, 1.014], [4.714, 9.625, 0.541], [4.965, 1.441, 8.94], [9.824, 2.799, 2.98], [9.8, 0.084, 0.899], [4.012, 2.955, 0.861], [0.292, 8.522, 7.107], [7.15, 6.073, 7.784], [8.684, 7.872, 2.386], [0.751, 5.537, 6.412], [6.091, 9.98, 4.333], [2.002, 0.462, 7.712], [1.869, 2.134, 4.291], [6.503, 4.368, 5.577], [9.026, 5.587, 4.188], [5.57, 7.14, 5.758], [8.902, 3.935, 7.597], [2.13, 0.644, 1.416]]}}, "structure_relaxed_by_dft": {"cubic_cell_side_angstrom": 10.465, "positions_angstrom": {"Al": [[2.671, 8.245, 5.939], [6.349, 3.565, 2.616], [8.242, 8.23, 5.456], [2.554, 7.014, 3.062], [3.32, 9.94, 3.51], [3.513, 4.651, 5.413], [7.312, 0.354, 7.096], [2.312, 5.195, 9.828], [8.705, 3.218, 0.354]], "N": [[1.753, 9.458, 7.048], [8.921, 7.294, 3.933], [2.592, 8.444, 4.124], [9.24, 1.697, 1.661], [6.132, 3.024, 4.532], [1.134, 6.058, 2.294], [9.105, 0.869, 7.06], [4.782, 2.483, 2.303], [9.833, 8.128, 8.504], [4.646, 0.411, 4.377], [3.48, 4.63, 0.814], [5.132, 5.434, 5.631], [0.925, 10.204, 0.871], [0.137, 5.395, 4.842], [9.084, 0.136, 9.786], [2.568, 2.019, 0.555], [7.164, 7.173, 6.455], [7.264, 4.428, 7.207], [0.879, 1.293, 8.636], [9.958, 5.361, 7.555], [3.346, 1.231, 8.404], [7.154, 7.119, 1.944], [9.0, 9.584, 2.154], [0.691, 6.091, 9.957], [1.013, 3.241, 3.32], [5.833, 8.212, 4.223], [9.325, 1.555, 4.132], [9.024, 2.907, 9.004], [8.145, 6.062, 9.316]], "O": [[9.767, 8.888, 5.93], [3.459, 10.076, 1.583], [3.264, 6.379, 9.045], [2.135, 4.702, 6.457], [7.355, 9.418, 8.053], [9.055, 4.239, 3.176], [6.045, 1.378, 7.756], [5.685, 6.558, 8.271], [4.183, 7.057, 2.151], [7.242, 3.58, 1.151], [3.348, 2.798, 4.734], [7.195, 9.92, 5.539], [7.633, 8.408, 10.285], [1.24, 7.148, 6.628], [7.61, 5.187, 4.766], [10.03, 4.229, 0.956], [2.056, 3.733, 8.981], [9.327, 6.928, 1.143], [2.738, 5.416, 4.005], [5.323, 0.37, 10.156], [4.852, 2.797, 9.891], [5.642, 9.161, 1.774], [4.289, 7.905, 6.418], [6.962, 0.386, 3.24], [5.602, 6.298, 0.177], [4.399, 8.49, 9.947], [9.546, 3.245, 6.237], [5.573, 5.122, 2.637], [2.189, 0.899, 3.184], [1.057, 1.59, 5.58]], "Si": [[5.746, 7.759, 2.598], [9.866, 6.421, 8.912], [8.532, 0.584, 2.943], [9.612, 1.339, 8.637], [9.817, 1.708, 5.776], [4.679, 5.584, 1.426], [1.184, 4.946, 3.57], [2.154, 2.217, 9.349], [4.657, 6.996, 9.373], [8.494, 9.13, 9.106], [7.491, 6.858, 0.277], [4.808, 2.105, 3.968], [0.092, 5.772, 1.007], [4.739, 9.647, 0.55], [4.989, 1.45, 8.96], [9.821, 2.808, 2.96], [9.803, 0.08, 0.886], [4.001, 2.967, 0.869], [0.292, 8.514, 7.106], [7.151, 6.071, 7.792], [8.674, 7.878, 2.4], [0.75, 5.524, 6.409], [6.086, 9.973, 4.333], [2.029, 0.384, 7.827], [1.862, 2.137, 4.269], [6.5, 4.364, 5.585], [9.023, 5.589, 4.19], [5.57, 7.136, 5.771], [8.899, 3.929, 7.598], [2.123, 0.642, 1.399]]}}, "run_times": ["melt and quench on the learned potential PET-MAD-S 1.6 (with VASP's single points, to correct its pressure), 6 runs (96 to 101 atoms): 3,061 to 7,042 s each on 4 vCPUs (AMD EPYC, Intel Xeon).", "r²SCAN+rVV10 relaxation in VASP, 6 runs (96 to 101 atoms): 218 to 315 s each on 16 vCPUs (AMD EPYC, Intel Xeon).", "r²SCAN response to a field in VASP, 4 runs (98 to 101 atoms): 784 to 1,192 s each on 16 vCPUs (AMD EPYC).", "r²SCAN+rVV10 force constants in VASP, 4 runs (98 to 101 atoms): 425 to 821 s each on 16 vCPUs (AMD EPYC).", "r²SCAN+rVV10 elastic constants in VASP, 6 runs (96 to 101 atoms): 622 to 815 s each on 16 vCPUs (AMD EPYC, Intel Xeon).", "HSE06 levels in VASP, 4 runs (98 to 101 atoms): 110 to 138 s each on 16 vCPUs (AMD EPYC).", "r²SCAN optical spectrum in VASP, 4 runs (98 to 101 atoms): 463 to 552 s each on 16 vCPUs (AMD EPYC)."]}